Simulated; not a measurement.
{"formula": "GaSb", "space_group": "F-43m", "property": "the gap and the moments in HISS, a hybrid with two range separations", "method": {"name": "a middle-range hybrid, starting from the crystal as relaxed in r²SCAN+rVV10", "program": "dft", "run_in": "HISS", "in_general": "HISS has exact exchange only at middle range (Lucero et al., 2012). Spin–orbit coupling and zero-point motion are left out. Allowing for those, in our tests it usually beat HSE06 in main-group semiconductors above 1.5 eV (tetrahedral ones mostly within 0.3), copper and silver halides, and wide-gap ionic crystals, though there it stays too narrow. Narrower gaps were too wide, and transition-metal oxides' by up to 3 eV. The DFT code gives the levels and the moments, and our own scripts find the band edges among them.", "caveats": ["The authors of HISS fitted its three parameters partly to the band gaps of a small set of solids, and this crystal may have been among them."]}, "notes": ["The DFT code calculated the crystal as relaxed in r²SCAN+rVV10, with no atom moved, in HISS, which has exact exchange only at middle range, on PBE: at most 36%, where two electrons are 0.8 Å apart, and none where they meet or are far apart."], "values": {"band_gap_by_HISS_in_eV": 1.2, "excess_of_the_least_direct_gap_over_the_band_gap_by_HISS_in_eV": 0}, "structure": {"cell": {"a": 6.104}, "sites": [["Ga", "4a", 0, 0, 0], ["Sb", "4c", 0.25, 0.25, 0.25]], "relaxed_in": "r²SCAN+rVV10", "starting_structure": "a calculated one from the Materials Project"}, "notes_on_the_results": {"notes": ["Band gap (HISS): 1.20 eV, direct, at Γ. r²SCAN+rVV10's own gap is 0.51 eV, and direct."]}, "run_times": {"this_calculation": ["HISS single point with band energies (2 atoms, 7×7×7 k-mesh, bands at 3 k-points): 13 s on 16 vCPUs (Intel Xeon)."]}}